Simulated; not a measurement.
{"formula": "Y3Sc2Al3O12", "space_group": "Ia-3d", "property": "relaxed structure and ground state", "method": {"name": "r²SCAN+D3", "program": "dft", "in_general": "The crystal is relaxed with density functional theory in a plane-wave PAW code, using r²SCAN+D3, with spin. That is r²SCAN, a meta-GGA functional, with the D3(BJ) correction for dispersion forces. DFT starts from a learned potential's guess (PET-MAD or PET-OMat) where that lies near the starting structure, and from the starting structure too where the guess goes far. A few collinear magnetic orders are tried wherever a moment survives, and the relaxation keeps the starting symmetry unless such an order lowers it. All this is at 0 K, for perfectly ordered crystals, without zero-point energy, spin–orbit coupling or a Hubbard U. D3 adds an attraction between pairs of atoms, whose strength goes by their elements and their numbers of neighbours. It is used with Becke–Johnson damping and without its three-body term. D4 has one, but its pair terms differ too, since they depend on charges and have other fitted numbers. In the binding between layers, chains or molecules, that difference outweighed the triples in about half of 38 crystals that we compared. For some elements the pairs' strength can change abruptly with the number of neighbours, which put steps of up to 75 meV per atom in the energies of their measured crystals as we scaled the cells. Such steps turned up with Cr, Mn, Fe, Co, Ni, Ge, Mo, Tc, Ru, Pd, In, Sn, W, Re, Tl and Pb, though seldom with some of them."}, "values": {"volume_Å3_per_atom": 11.62, "density_g_per_cm3": 4.5, "formation_energy_eV_per_atom": -3.749, "band_gap_eV": 4.99, "least_direct_gap_eV": 4.99, "magnetic_order": "none"}, "structure": {"cell": {"a": 12.297}, "sites": [["Y", "24c", 0.125, 0, 0.25], ["Sc", "16a", 0, 0, 0], ["Al", "24d", 0.375, 0, 0.25], ["O", "96h", 0.0315, 0.0571, 0.6568]], "relaxed_in": "r²SCAN+D3", "starting_structure": "a calculated one from the Materials Project", "before_relaxation": {"space_group": "Ia-3d", "cell": {"a": 12.447}, "sites": [["Y", "24c", 0.125, 0, 0.25], ["Sc", "16a", 0, 0, 0], ["Al", "24d", 0.375, 0, 0.25], ["O", "96h", 0.0313, 0.0565, 0.6568]]}}, "notes_on_the_results": {"notes": ["Relaxed Y₃Sc₂Al₃O₁₂: space group Ia-3d, 80 atoms in the primitive cell, 11.62 Å³ per atom, 4.50 g/cm³", "Neighbours: Y has 8 O (4 at 2.35 and 4 at 2.44 Å). Sc has 6 O at 2.09 Å [ScO₆ octahedron, angles 86 to 94°]. Al has 4 O at 1.77 Å [AlO₄ tetrahedron, angles 99 to 115°]. O has 1 Al at 1.77 Å, 1 Sc at 2.09 Å (Al–O–Sc 126°) and 2 Y at 2.35 and 2.44 Å. The shortest Y–Al distance is 3.07 Å, Y–Sc 3.44 Å, Sc–Al 3.44 Å, Y–Y 3.77 Å and Al–Al 3.77 Å.", "Formation energy: −3.749 eV per atom, from hcp Y (space group P6_3/mmc, ferromagnetic in r²SCAN+D3, unlike the real metal; the moments lower it by about 40 meV per atom), hcp Sc (space group P6_3/mmc, ferromagnetic in r²SCAN+D3, unlike the real metal; the moments lower it by about 40 meV per atom), fcc Al (space group Fm-3m) and O₂ molecules.", "Magnetism: no moments survive from a start with parallel spins.", "Band gap (r²SCAN+D3): 4.99 eV, direct, at Γ."]}, "run_times": {"this_calculation": ["The learned potential PET-MAD, first guess at the structure, which DFT may not use (80 atoms): 20 s on 4 vCPUs (AMD EPYC).", "r²SCAN+D3 single point, 2 runs (80 atoms): 16 s (3×3×3 k-mesh, spin-polarised) and 17 s (4×4×4 k-mesh) on 16 vCPUs (AMD EPYC).", "r²SCAN+D3 relaxation (80 atoms, 3×3×3 k-mesh, 5 steps): 14 s on 16 vCPUs (AMD EPYC).", "r²SCAN+D3 single point with band energies, 2 runs (80 atoms, 3×3×3 k-mesh): 11 s (bands at 2 k-points) and 17 s (bands at 8 k-points) on 16 vCPUs (AMD EPYC).", "s-dftd3, D3 dispersion energies at several volumes (80 atoms): 1 s on 4 vCPUs (AMD EPYC).", "Together these used 21 vCPU-minutes."]}}